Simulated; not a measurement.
{"material": "amorphous Hf₄₄Ba₂₇Si₂₀Al₉ oxide", "family": "optical oxide films and glasses", "design": {"base": "Hf", "second": "Al", "second_percent": 9, "third": "Ba", "third_percent": 27, "fourth": "Si", "fourth_percent": 20}, "nominal_atomic_percent": {"Al": 3.35, "Ba": 10.06, "Hf": 16.39, "O": 62.76, "Si": 7.45}, "method": "One cell of this glass, which learned potentials quenched from the melt and DFT then relaxed. One cell's values scatter about the glass's. Springs kept the hot anions from pairing. So fast a quench leaves more disorder than a real glass has, and the composition may really crystallise or unmix. VASP then calculated the cells in r²SCAN+rVV10 at one k-point, without spin. A learned potential proposes how the ions follow a strain or a field, and directions in which it slides are pinned. That can leave one cell's modulus a fifth too high. The moduli are Voigt's averages, an upper bound. Neighbours are counted within 1.32 times the cation's usual distance to its three nearest anions, and their means are over the cations. The mean bond length averages each kind of bond's median. The formation energy is from the elements' crystals and molecules, with no correction. The electrons' responses are plain r²SCAN's. The spectrum is of independent electrons on a finer mesh, with the empty bands raised by HSE06's shift. Tauc's line is fitted where α is 30,000 to 200,000 per cm, and no gap is given where it ends well below the cells' lowest transitions. The index is at 633 nm, from ε∞ in a finite field, with that spectrum's dispersion.", "check_against_measurements": {"summary": "Against measurements on dense films and bulk glasses of oxides and oxynitrides, this method's mean error, and its root-mean-square error in a change, were: density 1% low and 5% (45 cases); Young's modulus 18% low and 21% (29 cases); index 1% high and 3% (34 cases); dielectric constant κ 3% low and 37% (76 cases); Tauc gap 13% low and 23% (31 cases, and 1 with no value). Over amorphous materials of all sorts, they were 1% high and 2% for 50 bond lengths, and 1% high and 13% for 53 coordination numbers. No formation energy or thermal conductivity was compared.", "properties": {"density": {"bar": "met", "least_change_taken_as_resolved": "12%"}, "Young's modulus": {"bar": "missed, with an error in a change of 21% (23% among films), against a bar of 11% and 64% for predicting no change", "least_change_taken_as_resolved": "26%"}, "refractive index": {"bar": "missed, with an error in a change of 4.1% among films, against a bar of 3.5% and 19% for predicting no change", "least_change_taken_as_resolved": "7%"}, "dielectric constant κ": {"bar": "missed, with an error in a change of 37% (45% among films), against a bar of 15% and 90% for predicting no change", "least_change_taken_as_resolved": "57%"}, "Tauc gap": {"bar": "missed, with an error in a change of 23%, against a bar of 9% and 39% for predicting no change", "least_change_taken_as_resolved": "26%"}, "mean bond length": {"bar": "missed, with an error in a change of 2.7% among films, against a bar of 2% and 22% for predicting no change", "least_change_taken_as_resolved": "4%"}, "mean coordination number": {"bar": "missed, with an error in a change of 13% (15% among films), against a bar of 10% and 69% for predicting no change", "least_change_taken_as_resolved": "17%"}}}, "atoms_in_the_cell": {"Al": 2, "Ba": 10, "Hf": 16, "O": 61, "Si": 8}, "density_g_per_cm3": 6.437, "youngs_modulus_gpa": 86.403, "mean_coordination": 6.083, "mean_bond_length_angstrom": 2.288, "formation_energy_ev_per_atom": -3.457, "bulk_modulus_gpa": 78.54, "shear_modulus_gpa": 32.812, "failures": [], "structure_from_the_learned_potential": {"cubic_cell_side_angstrom": 11.256, "positions_angstrom": {"Al": [[9.219, 6.465, 9.982], [6.441, 6.157, 8.962]], "Ba": [[2.901, 7.872, 10.37], [0.567, 7.755, 1.902], [8.182, 7.255, 2.801], [7.68, 9.943, 6.098], [4.875, 10.295, 2.58], [10.655, 3.34, 0.816], [6.286, 2.892, 3.683], [2.59, 8.47, 4.673], [3.832, 3.829, 8.665], [8.156, 2.943, 8.343]], "Hf": [[1.15, 5.934, 6.831], [4.785, 6.724, 2.175], [5.354, 6.461, 5.803], [1.87, 1.434, 2.917], [2.915, 4.672, 4.509], [10.743, 8.885, 8.059], [10.069, 2.146, 4.791], [0.062, 1.014, 8.095], [9.086, 6.16, 6.509], [9.725, 9.912, 10.992], [7.298, 1.417, 0.268], [8.594, 10.994, 2.729], [6.743, 4.701, 0.363], [4.689, 11.111, 9.834], [2.89, 1.007, 5.681], [11.093, 4.988, 4.044]], "O": [[1.088, 7.762, 7.781], [10.125, 10.617, 9.008], [6.827, 0.577, 1.974], [1.674, 5.78, 0.525], [0.331, 9.363, 4.16], [3.676, 1.488, 1.859], [8.795, 1.796, 3.325], [1.077, 0.808, 1.173], [6.992, 1.773, 6.467], [9.493, 4.123, 5.118], [6.517, 0.891, 9.821], [10.825, 6.498, 5.513], [5.604, 2.857, 0.785], [10.131, 7.988, 9.833], [1.247, 4.286, 5.648], [4.994, 7.4, 4.004], [9.594, 11.058, 4.639], [3.022, 6.198, 6.064], [2.903, 3.485, 0.366], [2.909, 2.604, 4.31], [5.532, 10.986, 7.499], [4.273, 1.945, 7.024], [6.416, 5.299, 2.244], [1.448, 4.908, 8.623], [5.307, 5.926, 7.694], [9.308, 8.12, 6.98], [5.519, 9.896, 11.109], [0.576, 0.84, 4.67], [7.935, 9.079, 10.79], [4.884, 4.682, 5.008], [10.415, 5.168, 10.153], [10.23, 5.691, 2.464], [7.387, 6.455, 5.536], [7.407, 9.758, 3.627], [0.234, 3.019, 3.336], [10.458, 5.032, 7.592], [9.07, 0.481, 0.425], [4.36, 5.699, 0.248], [5.163, 8.548, 6.457], [0.004, 10.411, 6.656], [4.013, 1.678, 10.34], [1.565, 6.005, 3.71], [6.238, 4.558, 9.686], [0.561, 9.746, 11.206], [10.894, 2.846, 9.117], [3.954, 9.545, 8.731], [2.7, 11.184, 3.825], [5.941, 7.569, 9.874], [1.134, 0.651, 9.776], [3.171, 10.351, 6.395], [8.127, 3.232, 0.179], [3.032, 10.599, 11.081], [9.595, 9.499, 1.753], [5.06, 0.645, 5.032], [6.172, 7.932, 1.269], [1.64, 1.528, 7.11], [8.19, 6.117, 8.476], [8.073, 6.153, 0.001], [3.302, 7.992, 1.847], [3.532, 4.94, 2.479], [9.913, 1.697, 6.76]], "Si": [[4.061, 2.334, 0.558], [5.558, 1.12, 6.493], [4.412, 9.738, 7.206], [11.128, 10.603, 5.016], [1.487, 11.114, 11.123], [11.168, 4.426, 8.932], [6.454, 8.553, 11.044], [3.0, 5.022, 0.908]]}}, "structure_relaxed_by_dft": {"cubic_cell_side_angstrom": 11.226, "positions_angstrom": {"Al": [[9.196, 6.465, 9.961], [6.428, 6.141, 8.932]], "Ba": [[2.877, 7.835, 10.325], [0.554, 7.726, 1.88], [8.153, 7.236, 2.805], [7.65, 9.867, 6.1], [4.849, 10.257, 2.555], [10.619, 3.31, 0.824], [6.225, 2.864, 3.641], [2.573, 8.448, 4.642], [3.829, 3.813, 8.629], [8.127, 2.917, 8.325]], "Hf": [[1.155, 5.922, 6.826], [4.766, 6.712, 2.162], [5.344, 6.437, 5.786], [1.85, 1.432, 2.911], [2.917, 4.656, 4.5], [10.74, 8.879, 8.046], [10.03, 2.149, 4.789], [0.076, 1.022, 8.078], [9.074, 6.128, 6.492], [9.705, 9.901, 10.962], [7.277, 1.426, 0.27], [8.559, 10.971, 2.724], [6.718, 4.701, 0.363], [4.679, 11.087, 9.783], [2.884, 0.997, 5.66], [11.065, 4.976, 4.037]], "O": [[1.115, 7.755, 7.755], [10.099, 10.614, 8.991], [6.797, 0.568, 1.967], [1.661, 5.764, 0.521], [0.294, 9.326, 4.155], [3.67, 1.484, 1.866], [8.767, 1.807, 3.304], [1.071, 0.818, 1.153], [7.003, 1.733, 6.425], [9.453, 4.134, 5.131], [6.505, 0.919, 9.777], [10.821, 6.479, 5.505], [5.581, 2.857, 0.773], [10.123, 7.977, 9.817], [1.248, 4.271, 5.636], [4.955, 7.372, 3.995], [9.548, 11.048, 4.644], [3.022, 6.179, 6.041], [2.871, 3.464, 0.368], [2.907, 2.591, 4.294], [5.505, 10.942, 7.485], [4.282, 1.936, 6.989], [6.39, 5.295, 2.25], [1.459, 4.907, 8.627], [5.283, 5.907, 7.678], [9.329, 8.095, 6.963], [5.526, 9.895, 11.063], [0.568, 0.842, 4.656], [7.923, 9.061, 10.743], [4.884, 4.642, 5.01], [10.388, 5.168, 10.147], [10.185, 5.663, 2.456], [7.371, 6.456, 5.525], [7.383, 9.722, 3.624], [0.236, 3.009, 3.338], [10.447, 5.02, 7.586], [9.056, 0.503, 0.426], [4.357, 5.67, 0.243], [5.128, 8.506, 6.439], [0.012, 10.404, 6.648], [3.996, 1.674, 10.301], [1.561, 5.986, 3.688], [6.239, 4.536, 9.647], [0.571, 9.716, 11.172], [10.877, 2.836, 9.121], [3.917, 9.509, 8.715], [2.672, 11.139, 3.81], [5.916, 7.554, 9.833], [1.181, 0.623, 9.721], [3.14, 10.313, 6.378], [8.107, 3.239, 0.204], [3.051, 10.571, 11.079], [9.565, 9.478, 1.748], [5.052, 0.603, 5.007], [6.144, 7.921, 1.259], [1.651, 1.551, 7.09], [8.177, 6.118, 8.452], [8.038, 6.161, 0.002], [3.273, 7.972, 1.836], [3.526, 4.914, 2.472], [9.894, 1.721, 6.759]], "Si": [[4.039, 2.323, 0.555], [5.56, 1.095, 6.461], [4.378, 9.696, 7.191], [11.083, 10.58, 5.008], [1.505, 11.081, 11.092], [11.15, 4.421, 8.934], [6.44, 8.539, 11.003], [2.986, 4.999, 0.902]]}}, "run_times": ["melt and quench on the learned potential PET-MAD-S 1.6, 5 runs (97 to 100 atoms): 4,236 to 5,547 s each on 4 vCPUs (AMD EPYC, Intel Xeon).", "r²SCAN+rVV10 relaxation in VASP, 6 runs (97 to 100 atoms): 329 to 748 s each on 16 vCPUs (AMD EPYC, Intel Xeon).", "r²SCAN response to a field in VASP, 4 runs (99 to 100 atoms): 935 to 3,220 s each on 16 vCPUs (AMD EPYC, Intel Xeon).", "r²SCAN+rVV10 force constants in VASP, 4 runs (99 to 100 atoms): 502 to 773 s each on 16 vCPUs (AMD EPYC, Intel Xeon).", "r²SCAN+rVV10 elastic constants in VASP, 4 runs (97 to 99 atoms): 847 to 1,792 s each on 16 vCPUs (AMD EPYC).", "HSE06 levels in VASP, 4 runs (99 to 100 atoms): 249 to 337 s each on 16 vCPUs (AMD EPYC).", "r²SCAN optical spectrum in VASP, 4 runs (99 to 100 atoms): 552 to 1,020 s each on 16 vCPUs (AMD EPYC, Intel Xeon).", "r²SCAN+rVV10 elastic constants in VASP, with no result, 2 runs: 1,011 to 1,060 s each on 16 vCPUs (AMD EPYC).", "melt and quench on the learned potential PET-MAD-S 1.6 (with VASP's single points, to correct its pressure) (99 atoms): 5,863 s on 4 vCPUs (AMD EPYC)."]}